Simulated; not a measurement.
{"formula": "(NH4)2Cu(PO3F)2·2H2O", "space_group": "C2/m", "property": "refractive index and optical absorption", "method": {"name": "r²SCAN+rVV10 by independent particles, moved to HSE06's gap, without excitons, local fields, phonons or spin–orbit coupling", "program": "dft", "known_error": "We have no test on magnets, and in our tests on 54 other crystals with direct gaps over 1.2 eV, it missed the refractive index measured below the gap by 3% on average."}, "notes": ["The onsets share the error of HSE06's gap. In our tests on nine magnetic oxides of copper, HSE06's gap was always wider than the measured one, by 1.4 eV on average.", "The remaining notes are on the crystal's structure and ground state.", "r²SCAN binds monovalent Cu in oxides too weakly against divalent Cu and the metal, by about 0.1 eV for each Cu atom in our test against measurement. So it makes Cu₂O unstable against CuO and Cu, though the real one is stable.", "Without a U, the gap in r²SCAN+rVV10 of a compound with moments on an open d shell can be several times too narrow.", "r²SCAN+rVV10 can choose the wrong magnetic order, or give one to a crystal that really has none."], "caution": "Some of these results are doubtful; see the notes after them.", "structure": {"cell": {"a": 13.264, "b": 5.172, "c": 7.395, "beta": 114.7}, "sites": [["N", "4i", 0.3324, 0, 0.2268], ["H", "4i", 0.2474, 0, 0.1773], ["H", "4i", 0.3688, 0, 0.3815], ["H", "8j", 0.0235, 0.1508, 0.3566], ["H", "8j", 0.1427, 0.3413, 0.8262], ["Cu", "2a", 0, 0, 0], ["P", "4i", 0.3672, 0, 0.7745], ["O", "4i", 0.0219, 0, 0.7058], ["O", "4i", 0.4289, 0, 0.6431], ["O", "8j", 0.1202, 0.2575, 0.1021], ["F", "4i", 0.2391, 0, 0.627]], "relaxed_in": "r²SCAN+rVV10", "starting_structure": "a measured one from the Crystallography Open Database"}, "values": {"refractive_index_at_long_wavelengths": 1.51, "electronic_permittivity": 2.28, "refractive_index_at_589_nm": 1.52, "refractive_index_at_589_nm_by_polarisation": {"perpendicular to the bc plane": 1.5, "along c": 1.5, "along b": 1.56}, "birefringence_at_long_wavelengths": 0.053, "birefringence_at_589_nm": 0.057, "abbe_number": 78, "onset_of_direct_absorption_at_1_per_μm_eV": 5.37, "onset_above_band_gap_eV": 1.06, "onset_of_direct_absorption_at_10_per_μm_eV": 5.4, "direct_absorption_at_589_nm_per_μm": 0, "efficiency_of_an_ideal_solar_cell_0.5_μm_thick_by_direct_absorption_percent": 0.0}, "ground_state": {"method": "r²SCAN+rVV10", "program": "dft", "energy_above_hull_meV_per_atom": 12, "magnetic_order": "antiferromagnetic"}, "notes_on_the_results": {"notes": ["Every transition is moved up by 3.08 eV, which makes the least direct gap 4.34 eV, as in HSE06. The band gap in HSE06 is 4.31 eV, and without phonons nothing is absorbed between the two.", "The transition across r²SCAN+rVV10's least direct gap is forbidden or nearly so: its Kane energy 2|p|²/m is under 0.01 eV. No transition at that point up to 3.0 eV higher has a mean Kane energy of 1 eV.", "Direct absorption that is under 1 per μm, but can still matter in a thick piece, begins at the least direct gap of 4.34 eV.", "Some polarisation reaches 1 per μm at 5.36 eV, but from 7.15 to 7.32 eV none does, and only at 8.02 eV do they all. The first polarisation lies along b and the last at 5° from c, 88° apart. In between, the strongest absorption falls back to 0.01 per μm, at 6.19 eV.", "Up to 11 eV, the mean ε₂, smoothed, has peaks of 0.70 at 5.4 eV, 0.45 at 6.8 eV, 0.33 at 7.8 eV and 0.41 at 8.3 eV.", "The shift exceeds the gap that it corrects, so the strength of the absorption near the edge is uncertain. Where that absorption is strong, the index is uncertain too, even at long wavelengths. In a magnet one shift for all transitions is crude, and those within an ion's own shell, which colour many such crystals, are missing. Its magnetic order, with its orbitals, has less symmetry than the given structure, and so adds to any difference between polarisations. Domains, or warmth, would average that part out. Local fields would lower the index and the absorption most for light polarised perpendicular to its chains.", "A weaker band lies below the main absorption, and the onset at 1 per μm may be either's."]}, "run_times": {"this_property": ["HSE06 single point with band energies (54 atoms, 18 k-points, bands at 9 k-points, spin-polarised): 2.0 min on 16 vCPUs (AMD EPYC).", "r²SCAN+rVV10 single point with independent-particle optics, 2 runs (54 atoms, 96 k-points, spin-polarised): 2.1 min (1 k-point for the optics, 64 empty bands) and 35 min (120 empty bands) on 16 vCPUs (AMD EPYC).", "Together these used 11 vCPU-hours."]}}